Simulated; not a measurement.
{"formula": "C9H9NO3S", "space_group": "P-1", "property": "relaxed structure and formation energy", "method": {"name": "r²SCAN+rVV10", "program": "dft", "known_error": "On molecular and organic crystals with hydrogen in our tests, none with a Hubbard U, it put 14 formation energies 0.1 eV per atom below their measured enthalpies, and made volumes 5% too small, on average. Its competing phases and elements may have used any of our builds. Put on one zero, their energies agreed within 0.13 meV per atom in nine of ten, but about one magnetic run in fifty ended in another state."}, "notes": ["The hull is built from a list of measured and predicted phases of these elements, in the same method. Most of those were relaxed by a learned potential and then loosely by DFT, which in a few left the potential's cell as it was.", "The formation energy leaves out zero-point energy, which matters with so much hydrogen.", "The cohesive energy is relative to free atoms, and not to free molecules.", "An organic compound can lie far above the hull and still keep, since its bonds change only over high barriers.", "The groups are judged by their atoms' distances, and leave out bonds to metals.", "A label such as C1 counts that element's sites, in the structure's order.", "The formation energy is relative to graphite, H₂ molecules, O₂ molecules, N₂ molecules and orthorhombic S₈.", "Our list of phases has no other structure of this formula, so none was compared.", "In a crystal of molecules, the gap in r²SCAN+rVV10 was typically 35 to 45% narrower than by G₀W₀ in our tests."], "structure": {"cell": {"a": 7.27, "b": 8.4, "c": 8.632, "alpha": 67.74, "beta": 69.79, "gamma": 65.26}, "sites": [["C", "2i", 0.1704, 0.2425, 0.4262], ["C", "2i", 0.1951, 0.9964, 0.1126], ["C", "2i", 0.201, 0.4162, 0.2937], ["C", "2i", 0.2374, 0.4303, 0.1115], ["C", "2i", 0.2455, 0.2906, 0.0534], ["C", "2i", 0.2638, 0.5908, 0.9905], ["C", "2i", 0.2758, 0.3181, 0.8773], ["C", "2i", 0.2937, 0.6174, 0.8171], ["C", "2i", 0.2996, 0.4796, 0.7611], ["H", "2i", 0.0066, 0.2538, 0.4604], ["H", "2i", 0.0602, 0.0666, 0.0548], ["H", "2i", 0.1678, 0.8844, 0.2234], ["H", "2i", 0.2214, 0.2173, 0.5407], ["H", "2i", 0.2623, 0.6931, 0.0388], ["H", "2i", 0.2828, 0.2125, 0.8308], ["H", "2i", 0.3313, 0.9422, 0.0185], ["H", "2i", 0.3144, 0.7422, 0.7257], ["H", "2i", 0.3242, 0.4973, 0.625], ["O", "2i", 0.1901, 0.5383, 0.3436], ["O", "2i", 0.2522, 0.8943, 0.4528], ["O", "2i", 0.4697, 0.9682, 0.6993], ["N", "2i", 0.221, 0.1269, 0.1698], ["S", "2i", 0.3127, 0.0509, 0.3458]], "relaxed_in": "r²SCAN+rVV10", "before_relaxation": {"source": "a measured one from the Crystallography Open Database", "space_group": "P-1", "cell": {"a": 7.455, "b": 8.544, "c": 8.71, "alpha": 67.69, "beta": 70.47, "gamma": 66.33}, "sites": [["C", "2i", 0.1759, 0.2429, 0.4177], ["C", "2i", 0.1806, 0.9982, 0.1227], ["C", "2i", 0.2003, 0.4137, 0.2845], ["C", "2i", 0.2382, 0.4246, 0.1031], ["C", "2i", 0.2478, 0.2859, 0.0489], ["C", "2i", 0.2641, 0.5815, 0.9814], ["C", "2i", 0.2792, 0.3093, 0.8759], ["C", "2i", 0.2952, 0.6036, 0.8119], ["C", "2i", 0.3018, 0.4682, 0.7595], ["H", "2i", 0.035, 0.2519, 0.4535], ["H", "2i", 0.0564, 0.055, 0.0851], ["H", "2i", 0.1699, 0.8974, 0.2199], ["H", "2i", 0.2215, 0.2272, 0.5162], ["H", "2i", 0.2602, 0.673, 0.0167], ["H", "2i", 0.2849, 0.2186, 0.8384], ["H", "2i", 0.2867, 0.9591, 0.0329], ["H", "2i", 0.3117, 0.7092, 0.7328], ["H", "2i", 0.3218, 0.4834, 0.6441], ["O", "2i", 0.1847, 0.5364, 0.3304], ["O", "2i", 0.2546, 0.9033, 0.4496], ["O", "2i", 0.48, 0.9582, 0.7042], ["N", "2i", 0.2241, 0.1239, 0.1684], ["S", "2i", 0.3123, 0.0563, 0.3401]]}}, "values": {"formation_energy_eV_per_atom": -0.243, "energy_above_hull_meV_per_atom": 250, "cohesive_energy_eV_per_atom": 4.89, "band_gap_eV": 2.63, "gap_is_direct": false, "least_direct_gap_eV": 2.65, "density_g_per_cm3": 1.62, "volume_Å3_per_atom": 9.39, "magnetic_order": "none", "covalent_groups_of_non_metals_per_formula_unit": {"C9H9NO3S": 1}, "dimensions_of_bonding": 0, "is_polar": false, "nearest_neighbours_Å": {"C–H": 1.08, "C–O": 1.22, "C–C": 1.38, "C–N": 1.4, "O–S": 1.44}, "neighbours": {"C1": "2 H at 1.09 Å (110° apart), 1 C at 1.52 Å and 1 S at 1.76 Å (C–C–S 112°)", "C2": "3 H at 1.09 Å and 1 N at 1.46 Å", "C3": "1 O at 1.22 Å and 2 C at 1.47 and 1.52 Å", "C4": "3 C (1 at 1.40, 1 at 1.41 and 1 at 1.47 Å)", "C5": "2 C at 1.40 and 1.41 Å and 1 N at 1.40 Å", "C6, C7, C8 and C9": "1 H at 1.08 to 1.09 Å and 2 C at 1.38 to 1.40 Å (C–C–C 119 to 122°)", "H1, H2, H3, H4, H5, H6, H7, H8 and H9": "1 C at 1.08 to 1.09 Å", "O1": "1 C at 1.22 Å", "O2 and O3": "1 S at 1.44 to 1.45 Å", "N": "2 C at 1.40 and 1.46 Å (121° apart) and 1 S at 1.66 Å", "S": "2 O at 1.44 and 1.45 Å (118° apart), 1 N at 1.66 Å and 1 C at 1.76 Å"}, "lowest_mixture_of_other_formulas": [{"formula": "C", "share_of_atoms": 0.384}, {"formula": "H2O", "space_group": "R-3", "share_of_atoms": 0.304, "formation_energy_eV_per_atom": -1.067, "structure_is_from": "the Materials Project"}, {"formula": "(NH4)2CO3·H2O", "space_group": "Pnma", "share_of_atoms": 0.123, "formation_energy_eV_per_atom": -0.855, "structure_is_from": "OQMD"}, {"formula": "(NH4)2S5", "space_group": "P2_1/c", "share_of_atoms": 0.109, "formation_energy_eV_per_atom": -0.3, "structure_is_from": "the Materials Project"}, {"formula": "(NH4)2S", "space_group": "Fm-3m", "share_of_atoms": 0.08, "formation_energy_eV_per_atom": -0.377, "structure_is_from": "OQMD"}], "energy_above_that_mixture_meV_per_atom": 250}, "measured": ["Measured at an unlisted temperature: a = 7.455 Å, b = 8.544 Å, c = 8.710 Å, α = 67.69°, β = 70.47° and γ = 66.33° (Tahir et al., Acta Crystallographica E, 2008; COD 2217727). The relaxed volume is 5.9% smaller. In the measured cell, the relaxed fractional coordinates put every atom but H within 0.15 Å of its measured place, and every H within 0.31 Å. A measured place of H is often rough, above all where it was found with X-rays, which hardly see H and put it too near the atom that it is bonded to.", "Measured: volume 9.98 Å³/atom (296 K, diffraction)."], "notes_on_the_results": {"notes": ["DFT reaches this structure both by itself and after a learned potential has taken the relaxation's first steps. No distortion of lower symmetry was looked for, except any that an order of spins or orbitals brings, so the crystal may be unstable against one.", "Its volume ends 6% smaller than in the measured structure from which it began. The calculation leaves out thermal and zero-point expansion.", "The strongest bonds, judged by their lengths, form separate C₉H₉O₃NS groups, and the shortest contact between those is H–H at 2.26 Å. Between atoms other than H it is C–O at 3.06 Å.", "No moments survive from a start with parallel spins.", "The band gap is indirect, from the zone-boundary point k = (0.5, 0.5, 0) to the zone-boundary point k = (0.5, 0, 0). The least direct gap lies at a point near k = (0.51, 0.3, 0.03). Here k is in the reciprocal axes of the conventional cell."]}, "run_times": {"relaxation_and_ground_state": ["The learned potential PET-MAD, first guess at the structure, which DFT may not use (46 atoms): 46 s on 4 vCPUs (AMD EPYC).", "r²SCAN+rVV10 single point, 2 runs (46 atoms, 3×3×3 k-mesh, spin-polarised): 10 to 16 s each on 16 vCPUs.", "r²SCAN+rVV10 relaxation, 5 runs (46 atoms): from 9 s (24 k-points, 2 steps) to 22 s (3×3×3 k-mesh, 16 steps) on 16 vCPUs (AMD EPYC), summing to 70 s.", "r²SCAN+rVV10 single point with band energies, 2 runs (46 atoms, 24 k-points): 15 s (bands at 44 k-points) and 16 s (bands at 126 k-points) on 16 vCPUs.", "Together these used 37 vCPU-minutes."]}}